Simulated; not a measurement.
{"formula": "MgZrIn2", "space_group": "I4/mmm", "property": "optical response and colour of a metal", "method": {"name": "r²SCAN", "program": "dft", "known_error": "In our tests on 21 metals, its reflectance near 633 nm missed the measured one by 4 percentage points in the median, but by 19 to 28 in copper, TiN and AuAl₂, and in an earlier test by 38 in VN."}, "notes": ["The spectrum is that of independent particles, without local fields or spin–orbit coupling. The free electrons' damping isn't calculated, but taken as 0.1 eV. The transitions between bands are smeared by 0.1 eV, and their lifetimes, which would smooth peaks and dips, are left out.", "A reflectance is a flat surface's at normal incidence, and the colour is that of its mirror reflection in daylight. They and ε are means over polarisations. The film is free-standing and has that mean ε, and the sunlight is AM1.5G. The sphere is far smaller than the wavelength, and a value for a range is a mean over photon energy. The dip is the lowest clear local minimum from 390 to 750 nm, and its place is only rough.", "The lowest plasmon is taken as the first energy at which ε₁ rises through zero with an ε₂ under 2, or under 5 if that zero is sharp. The strongest peak of energy loss can lie far higher. Over 8 eV ε₁ often grazes zero, so the plasmon can be many eV wide, and another zero could have counted. Its energy hasn't been tested against measurement."], "structure": {"cell": {"a": 4.276, "c": 19.291}, "sites": [["Mg", "4c", 0, 0.5, 0], ["Zr", "4e", 0, 0, 0.1236], ["In", "4d", 0, 0.5, 0.25], ["In", "4e", 0, 0, 0.3877]], "relaxed_in": "r²SCAN", "starting_structure": "a calculated one, made by putting other elements into a structure from the Materials Project or the Crystallography Open Database and relaxing it with the learned potential PET-OMat"}, "values": {"unscreened_plasma_energy_of_free_electrons_eV": 4.08, "least_unscreened_plasma_energy_over_polarisations_eV": 2.77, "polarisation_of_plasmon_and_onset": "across c", "lowest_plasmon_eV": 12.87, "interband_onset_eV": null, "reflectance_percent": {"450 nm": 50, "550 nm": 52, "633 nm": 54, "650 nm": 54}, "permittivity_at_633_nm": {"ε1": 2.4, "ε2": 24}, "dip_in_reflectance": {"wavelength_nm": 480, "reflectance_percent": 49}, "interband_ε2": {"0.5 eV": 27, "0.75 eV": 25, "1 eV": 30, "1.25 eV": 27, "1.5 eV": 22, "2 eV": 23, "3 eV": 18, "5 eV": 12}, "colour_CIELAB": {"L*": 77, "a*": 1, "b*": 2, "C*": 2}, "sunlight_absorbed_by_an_opaque_piece_percent": 45, "daylight_through_a_10_nm_film_percent": 22, "width_of_hyperbolic_range_eV": 0.0, "absorption_of_a_small_sphere_in_water_um2_per_um3": {"400 to 700 nm": 12, "700 to 1350 nm": 5.4}, "mean_interband_ε2_from_800_to_2500_nm": 26}, "ground_state": {"method": "r²SCAN", "program": "dft", "energy_above_hull_meV_per_atom": 97, "magnetic_order": "none"}, "notes_on_the_results": {"notes": ["The free electrons' plasma energy is 4.08 eV (4.6 across c and 2.8 along c). The plasmon is given for light polarised across c, where the crystal conducts best. That polarisation's ε₁ first rises through zero at 1.02 eV, but with an ε₂ of 22 that is too damped to count as a plasmon. The lowest zero that is sharp, or has little loss, is the plasmon at 12.87 eV.", "For light polarised across c, the ε₂ of the transitions between bands is already over 1 at 0.3 eV, the lowest energy that is looked at, so no onset is given. A clear window, in which it stays under 1 just above the plasmon, is looked for only where the plasmon lies under 5 eV.", "At 633 nm, depending on the polarisation, it reflects 51% across c and 61% along c, a contrast of 10 points.", "The absorption of a small sphere of it in water has no strong, clear peak between 0.5 and 5 eV, but rises to 44 μm² per μm³ by 5 eV. The sphere's plasmon needs ε₁ near −3.5 and a small ε₂.", "From 1.98 eV to 2.73 eV, ε₁ is negative for one polarisation and positive for another, and that is the widest of several such stretches. But to count as hyperbolic it has to be larger in size than ε₂ in both, and no such range is 0.05 eV wide. Within that stretch it comes nearest at 2.51 eV, where ε is 4.7 + 18i across c and −4.1 + 15i along c.", "The remaining notes are on the crystal's structure and ground state.", "The crystal lies 97 meV per atom above another structure of this formula, one from Alexandria in space group P4/mmm."]}, "run_times": {"this_property": ["r²SCAN single point with independent-particle optics (8 atoms, 400 k-points, 200-point k-mesh for the optics, 111 bands, k·p interpolation between the k-points): 52 s on 4 vCPUs (AMD EPYC)."]}}